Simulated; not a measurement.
{"formula": "TaNb6Rh2", "space_group": "C2/m", "property": "electric field gradients and quadrupole couplings", "method": {"name": "r²SCAN", "program": "dft", "known_error": "In our tests on 74 crystals, 83 quadrupole couplings of various elements lay typically 10% from the measured ones, and within 25% four times in five, though small ones can be far off."}, "notes": ["The gradients are for atoms at rest. Vzz is the tensor's principal value of largest size. A coupling is the size of eQVzz/h, for the isotope's tabulated quadrupole moment Q (Stone, IAEA, INDC(NDS)-0833, 2021). A site's number counts its element's sites in the structure's order.", "Spin–orbit coupling is left out, which can move the gradients at and beside Ta. In our tests it moved some heavy elements' by next to nothing, and Bi's in Bi₂Se₃ by over half."], "caution": "Some of these results are doubtful; see the notes after them.", "values": {"sites": {"Ta": {"Vzz_1e21_V_per_m2": 5.68, "asymmetry": 0.26, "isotope": "181Ta", "quadrupole_coupling_size_MHz": 435, "highest_NQR_line_MHz": 92.6}, "Nb1": {"Vzz_1e21_V_per_m2": 4.41, "asymmetry": 0.31, "Vzz_axis": "at 52° to its shortest bond (to Nb)", "isotope": "93Nb", "quadrupole_coupling_size_MHz": 34.2, "highest_NQR_line_MHz": 5.65}, "Nb2": {"Vzz_1e21_V_per_m2": -3.92, "asymmetry": 0.98, "isotope": "93Nb", "quadrupole_coupling_size_MHz": 30.3, "highest_NQR_line_MHz": 4.64}, "Nb3": {"Vzz_1e21_V_per_m2": 3.94, "asymmetry": 0.04, "Vzz_axis": "along c", "isotope": "93Nb", "quadrupole_coupling_size_MHz": 30.5, "highest_NQR_line_MHz": 5.09}, "Rh": {"Vzz_1e21_V_per_m2": 6.97, "asymmetry": 0.14}}}, "structure": {"cell": {"a": 10.147, "b": 3.319, "c": 9.608, "beta": 108.81}, "sites": [["Ta", "2a", 0, 0, 0], ["Nb", "4i", 0.0032, 0, 0.67], ["Nb", "4i", 0.3307, 0, 0.1104], ["Nb", "4i", 0.332, 0, 0.4451], ["Rh", "4i", 0.3371, 0, 0.7818]], "relaxed_in": "r²SCAN", "starting_structure": "a calculated one from the Alexandria database"}, "ground_state": {"method": "r²SCAN", "program": "dft", "energy_above_hull_meV_per_atom": 63, "magnetic_order": "none"}, "notes_on_the_results": {"notes": ["By Löwdin's projections, Nb1's d orbitals hold 4.30 electrons, and dxy + dx²−y² − (dxz + dyz)/2 − dz² is 0.00, with z along the axis of Vzz; Nb2's d orbitals hold 4.36 electrons, and dxy + dx²−y² − (dxz + dyz)/2 − dz² is −0.03, with z along the axis of Vzz; Nb3's d orbitals hold 4.31 electrons, and dxy + dx²−y² − (dxz + dyz)/2 − dz² is 0.00, with z along the axis of Vzz. These counts move charge from anions to cations, so they compare only between sites with like neighbours, and to about 0.03 electron. A positive imbalance makes Vzz more positive, but uneven p orbitals, which aren't counted, often outweigh it.", "At Ta and Rh, a coarser mesh of k-points may change the gradient by up to a quarter, or by 0.04 × 10²¹ V/m² where it is small.", "Where the asymmetry is near 1, Vzz's sign and axis say little."]}, "run_times": {"this_property": ["r²SCAN single point with electric field gradients, 2 runs (9 atoms): 21 s (1,458 k-points) and 31 s (2,625 k-points) on 16 vCPUs (AMD EPYC).", "r²SCAN single point (9 atoms, 576 k-points): 13 s on 16 vCPUs (AMD EPYC).", "Together these used 17 vCPU-minutes."]}}